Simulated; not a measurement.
{"formula": "Hf3NiIr2ZnGa2", "space_group": "Amm2", "property": "Mössbauer parameters", "of": {"nucleus": "193Ir"}, "method": {"name": "r²SCAN", "program": "dft", "known_error": "These runs use's own PAW data, which differ from the ground state's."}, "notes": ["Spin–orbit coupling is left out, which can move the gradients at and beside Hf and Ir. In our tests it moved some heavy elements' by next to nothing, and Bi's in Bi₂Se₃ by over half."], "structure": {"cell": {"a": 3.225, "b": 12.5, "c": 7.233}, "sites": [["Hf", "2a", 0, 0, 0], ["Hf", "4d", 0, 0.1936, 0.4062], ["Ni", "2a", 0, 0, 0.6083], ["Ir", "4e", 0.5, 0.1685, 0.1021], ["Zn", "2b", 0.5, 0, 0.3418], ["Ga", "4e", 0.5, 0.1291, 0.7331]], "relaxed_in": "r²SCAN", "starting_structure": "a calculated one from the Open Quantum Materials Database"}, "values": {"sites": {"Ir": {"isomer_shift_mm_per_s": 1.53, "quadrupole_splitting_mm_per_s": 5.47, "Vzz_1e21_V_per_m2": 35.4, "asymmetry": 0.08, "Vzz_axis": "along a"}}}, "ground_state": {"method": "r²SCAN", "program": "dft", "energy_above_hull_meV_per_atom": 31, "magnetic_order": "none"}, "notes_on_the_results": {"notes": ["The parameters are for atoms at rest. Velocities are for the γ ray of 73 keV. The splitting has the sign of eQVzz, for the ground level's tabulated quadrupole moment Q of +751 mb (Stone, IAEA, INDC(NDS)-0833, 2021).", "By Löwdin's projections in the DFT code, Ir's d orbitals hold 8.00 electrons, and dxy + dx²−y² − (dxz + dyz)/2 − dz² is +0.08, with z along the axis of Vzz. These counts move charge from anions to cations, so they compare only between sites with like neighbours, and to about 0.03 electron. A positive imbalance makes Vzz more positive, but uneven p orbitals, which aren't counted, often outweigh it.", "The isomer shift is against Ir metal, from the density at the nucleus by a straight line that is fitted to the measured shifts of 7 sites. So few sites make the known error itself unsure, and five of them are complex ions, which we calculated in salts of our own choice."]}, "run_times": {"this_property": ["r²SCAN single point with electric field gradients (9 atoms, 2,688 k-points): 1.8 min on 16 vCPUs (Intel Xeon).", "r²SCAN single point with electric field gradients on a coarser k-mesh as a check (9 atoms, 1,344 k-points): 1.8 min on 4 vCPUs (Intel Xeon).", "r²SCAN single point (9 atoms, 600 k-points): 84 s on 4 vCPUs (AMD EPYC).", "Together these used 41 vCPU-minutes."]}}